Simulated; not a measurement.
{"formula": "ZnCr2O4", "space_group": "Fd-3m", "property": "the elastic constants, and the bulk, shear and Young's moduli", "method": {"name": "small strains, starting from the crystal as relaxed in LAK", "program": "VASP 6.6.1", "run_in": "LAK", "as_run": ["VASP strained the relaxed crystal, in LAK."], "in_general": "The cell is strained slightly along each independent direction, its atoms are relaxed, and the elastic constants are read from the stresses, in the ground state's own method and magnetic order. The moduli are Hill's means for a dense polycrystal at 0 K. They say how a perfect crystal gives at first, and nothing of when it yields or breaks. Our DFT code, VASP or ABINIT gives the forces and stresses, and our own scripts fit the constants to them. Outside our DFT code they also relax the atoms, and they correct VASP's stress for its cutoff."}, "notes": ["VASP strained the relaxed crystal, in LAK."], "caution": "Some of these results are doubtful; see the notes after them.", "values": {"bulk_modulus_in_GPa": null, "shear_modulus_in_GPa": null, "Young's_modulus_in_GPa": null}, "structure": {"origin_choice": 2, "cell": {"a": 8.409}, "sites": [["Zn", "8a", 0.125, 0.125, 0.125], ["Cr", "16d", 0.5, 0.5, 0.5], ["O", "32e", 0.2616, 0.2616, 0.2616]], "relaxed_in": "LAK", "starting_structure": "a measured one from the Crystallography Open Database"}, "notes_on_the_results": {"notes": ["Stiffness: no reliable result. A strained cell lies 0.1 meV per atom lower than it would if its stress were linear in the strain, so the stresses give no reliable elastic constants. That can happen where a strain lets an open shell's orbitals or spins settle into another state, or where the crystal is near an instability.", "A linear fit to the stresses all the same gives, in GPa, C₁₁ = 273, C₁₂ = 154, C₄₄ = 93.1 (atoms relaxed under strains of about 1%, averaged over magnetic domains). Hill's mean of those gives a bulk modulus of 194 GPa and a shear modulus of 77.6 GPa. These numbers may be far off, and don't count as results."]}, "run_times": {"this_calculation": ["The learned potential PET-OMat, finite-difference Hessian to precondition DFT's relaxation, 5 runs (28 atoms): 13 to 15 s each on 4 vCPUs (AMD EPYC), summing to 71 s.", "VASP, LAK relaxation in a fixed cell for the elastic constants, 2 runs (28 atoms, 64 k-points, spin-polarised): 40 min (6 steps) and 56 min (11 steps) on 32 vCPUs (AMD EPYC).", "VASP, LAK relaxation in a fixed cell for the elastic constants, 3 runs (28 atoms, 64 k-points, spin-polarised): from 25 min (2 steps) to 67 min (5 steps) on 16 vCPUs (AMD EPYC), summing to 2.5 h.", "Together these used 91 vCPU-hours."]}}